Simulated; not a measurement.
{"formula": "Sc3CuO", "space_group": "Cmcm", "property": "phonon spectrum", "method": {"name": "harmonic phonons by finite displacements in r²SCAN", "program": "The DFT code for the forces and phonopy 4.13 for the interpolation, with our own scripts for the force constants and sums", "known_error": "In our tests on crystals that r²SCAN makes metals without moments, the entropy at 298 K was typically 2% from the measured one and at worst 13% too low (13 crystals), the highest optical frequency at Γ, without any longitudinal shift, typically 4% and at worst 14% (14), and the zone's boundary wasn't tested."}, "notes": ["The force constants are from frozen waves at 14 distinct wavevectors, on a superlattice that is at least 13 Å across.", "The k-mesh stands for a supercell 44 Å across, and not the 48 or more that we aim at in a metal, to keep within our limits on one calculation's memory and time.", "The electrons are smeared by 0.15 eV, which weakens any anomaly that comes from the Fermi surface.", "The sums over the modes are given whether or not the crystal survives to each temperature, and leave out anharmonicity, thermal expansion and the electrons' part.", "The k-points can move a metal's low modes far: in our tests a denser mesh raised one by half in one metal, and made a large imaginary one real in another.", "An instability that the Fermi surface causes between the calculated wavevectors could be missed, as could a weak one to a uniform strain.", "The Debye temperature is that of a Debye spectrum with the same mean frequency, and can lie far from the usual one, which rests on the sound waves.", "The dispersion's lines are in the reciprocal axes of the conventional cell, and run from Γ up to the wave that doubles the primitive cell. A point with * is interpolated, which is least sure for the lowest branches, and can make a real mode imaginary.", "Wavevectors q are in the reciprocal axes of the conventional cell. After ≡ comes the shortest equivalent one.", "The remaining notes are on the crystal's structure and ground state.", "r²SCAN binds monovalent Cu in oxides too weakly against divalent Cu and the metal, by about 0.1 eV for each Cu atom in our test against measurement. So it makes Cu₂O unstable against CuO and Cu, though the real one is stable."], "caution": "The crystal's structure or ground state is in some doubt; see the notes after the results.", "structure": {"cell": {"a": 3.29, "b": 11.266, "c": 8.659}, "sites": [["Sc", "4c", 0, 0.0579, 0.25], ["Sc", "8f", 0, 0.3713, 0.06], ["Cu", "4c", 0, 0.7477, 0.25], ["O", "4a", 0, 0, 0]], "relaxed_in": "r²SCAN", "starting_structure": "a calculated one from the Alexandria database"}, "values": {"has_imaginary_modes": false, "highest_frequency_cm-1": 386, "optical_frequencies_at_gamma_cm-1": [112, 114, 128, 128, 145, 160, 167, 169, 172, 173, 180, 186, 201, 214, 232, 234, 244, 247, 255, 283, 284, 327, 341, 362, 364, 368, 378], "frequencies_at_zone_boundary_cm-1": {"q = (1, 0, 0) ≡ (0, 1, 0)": [61, 80, 86, 105, 110, 118, 138, 146, 155, 157, 157, 158, 175, 183, 188, 195, 222, 232, 249, 251, 253, 261, 264, 268, 317, 334, 354, 362, 370, 381], "q = (0, 0, 1/2)": [63, 63, 73, 73, 115, 115, 142, 142, 156, 156, 172, 172, 180, 180, 194, 194, 223, 223, 237, 237, 245, 245, 285, 285, 333, 333, 366, 366, 371, 371], "q = (1/2, 1/2, 1/2)": [71, 71, 126, 126, 140, 140, 175, 175, 180, 180, 198, 198, 213, 213, 219, 219, 234, 234, 247, 247, 256, 256, 309, 309, 334, 334, 345, 345, 377, 377], "q = (1/2, 1/2, 0)": [75, 77, 124, 127, 140, 140, 162, 180, 185, 189, 192, 199, 202, 215, 216, 221, 232, 235, 247, 249, 257, 263, 283, 325, 331, 339, 340, 352, 368, 385], "q = (1, 0, 1/2) ≡ (0, 1, 1/2)": [91, 91, 102, 102, 110, 110, 134, 134, 150, 150, 169, 169, 170, 170, 202, 202, 223, 223, 242, 242, 258, 258, 269, 269, 324, 324, 361, 361, 372, 372]}, "dispersion_cm-1": {"(ζ, 0, 0)": {"ζ = 0": [0, 0, 0, 112, 114, 128, 128, 145, 160, 167, 169, 172, 173, 180, 186, 201, 215, 232, 234, 244, 247, 255, 283, 284, 327, 341, 362, 364, 368, 378], "ζ = 1/2": [66, 87, 124, 127, 139, 140, 160, 179, 188, 188, 189, 194, 209, 211, 222, 222, 231, 232, 249, 250, 256, 262, 283, 326, 330, 339, 340, 351, 368, 385], "ζ = 1": [61, 80, 86, 105, 110, 118, 138, 146, 155, 157, 157, 158, 175, 183, 188, 195, 222, 232, 249, 251, 253, 261, 264, 268, 317, 334, 354, 362, 370, 381]}, "(0, ζ, 0)": {"ζ = 0": [0, 0, 0, 112, 114, 128, 128, 145, 160, 167, 169, 172, 173, 180, 186, 201, 215, 232, 234, 244, 247, 255, 283, 284, 327, 341, 362, 364, 368, 378], "ζ = 1/2": [43, 49, 84, 108, 117, 118, 128, 136, 149, 154, 166, 172, 180, 181, 186, 208, 214, 232, 242, 247, 251, 256, 275, 279, 322, 337, 357, 363, 368, 379], "ζ = 1": [61, 80, 86, 105, 110, 118, 138, 146, 155, 157, 157, 158, 175, 183, 188, 195, 222, 232, 249, 251, 253, 261, 264, 268, 317, 334, 354, 362, 370, 381]}, "(0, 0, ζ)": {"ζ = 0": [0, 0, 0, 112, 114, 128, 128, 145, 160, 167, 169, 172, 173, 180, 186, 201, 215, 232, 234, 244, 247, 255, 283, 284, 327, 341, 362, 364, 368, 378], "ζ = 1/4*": [32, 38, 59, 97, 102, 129, 135, 149, 161, 163, 164, 176, 176, 181, 186, 196, 218, 233, 236, 239, 242, 252, 283, 285, 328, 339, 363, 366, 368, 376], "ζ = 1/2": [63, 63, 73, 73, 115, 115, 142, 142, 156, 156, 172, 172, 180, 180, 194, 194, 223, 223, 237, 237, 245, 245, 285, 285, 333, 333, 366, 366, 371, 371]}}, "density_of_states": {"bin_width_cm-1": 20, "percent_of_modes": [0, 0, 1, 3, 4, 5, 8, 6, 9, 10, 8, 7, 12, 4, 3, 1, 6, 5, 8, 1]}, "mean_frequency_cm-1": 220, "mean_frequency_by_element_cm-1": {"Sc": 209, "Cu": 133, "O": 340}, "debye_temperature_of_the_mean_frequency_K": 423, "widest_gap_cm-1": 0, "zero_point_energy_meV_per_atom": 41.0, "vibrational_free_energy_meV_per_atom": {"50 K": 41, "100 K": 39, "200 K": 25, "298 K": 2, "600 K": -111, "1000 K": -319}, "vibrational_entropy_J_per_K_mol_atoms": {"50 K": 1.6, "100 K": 7.0, "200 K": 18.4, "298 K": 26.9, "600 K": 43.4, "1000 K": 55.9}, "isochoric_heat_capacity_J_per_K_mol_atoms": {"50 K": 4.1, "100 K": 12.2, "200 K": 20.0, "298 K": 22.5, "600 K": 24.3, "1000 K": 24.7}, "isochoric_specific_heat_at_298_K_J_per_g_K": 0.524, "mean_on_site_force_constant_N_per_m": {"Sc": 125, "Cu": 73, "O": 112}, "rms_displacement_along_one_axis_at_298_K_Å": {"Sc": 0.078, "Cu": 0.095, "O": 0.08}, "rms_displacement_along_one_axis_at_0_K_Å": {"Sc": 0.045, "Cu": 0.047, "O": 0.058}, "rms_displacement_by_axis_at_298_K_Å": {"Sc": {"a": 0.075, "b": 0.081, "c": 0.078}, "Cu": {"a": 0.106, "b": 0.085, "c": 0.093}, "O": {"a": 0.08, "b": 0.082, "c": 0.077}}}, "ground_state": {"method": "r²SCAN", "program": "dft", "energy_above_hull_meV_per_atom": 60, "magnetic_order": "none"}, "notes_on_the_results": {"notes": ["The zone's boundary is listed only where a wave doubles the cell. The softest mode there has 72% of its kinetic energy on Sc and 22% on Cu, and moves the atoms mostly along c. Sc moves furthest.", "The spectrum has no gap wider than 6 cm⁻¹.", "The remaining notes are on the crystal's structure and ground state.", "The crystal lies 60 meV per atom above another structure of this formula, one from our own calculations in space group R-3c."]}, "run_times": {"this_property": ["r²SCAN single point, 101 runs (spin-polarised): from 68 s (10 atoms, 512 k-points) to 30 min (40 atoms, 128 k-points) on 16 vCPUs, summing to 16 h.", "phonopy, phonon spectrum and thermal properties from given force constants (10 atoms): 2 s on 4 vCPUs (Intel Xeon).", "phonopy, phonon density of states from given force constants (10 atoms): 3 s on 4 vCPUs (Intel Xeon).", "phonopy, phonon dispersion from given force constants (10 atoms): 2 s on 4 vCPUs (Intel Xeon).", "Together these used 252 vCPU-hours."]}}